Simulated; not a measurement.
{"subject": "Segregation of C in place of Si to the coincidence interface of C54 TiSi2(001) with Ru(0001)", "series": ["Guests in place of Si at the coincidence interface of C54 TiSi2(001) with Ru(0001), in which the guest changes", "C in place of Si at the interfaces of TiSi2 (C54), in which the other material or the faces that meet changes"], "method": "Plane-wave PAW r²SCAN, at a cutoff of 450 eV, with no spin–orbit coupling, zero-point energy or entropy. The periodic cell has 132 sites and one guest for every 0.79 nm² of the interface, 9.5 Å from its images. Its size is fixed, and its second interface, whose atoms are held, is 14.9 Å away across the TiSi2. The learned potential PET-MAD proposed forms at the interface from 35 starts. r²SCAN relaxed 6 of those forms, mostly the likeliest to be lowest. The perfect crystal, in a cell of 96 sites, was searched likewise. Throughout, the perfect crystal included, the guest replaces one Si atom. It may prefer another sort of site, which isn't compared here. A guest beside a vacancy wasn't tried, and a large one may lie lower there. Nor was it tried on the sites of the Ru or inside that, where it may lie lower. Relaxations ran to 0.015 eV/Å, looser than the program's default, on 6 k-points with a Gaussian smearing of 0.25 eV. Each energy is a single point on 31 k-points, at a smearing of 0.15 eV, with a search for lower electronic states, extrapolated to no smearing. In those the program solves a few k-points and interpolates to the rest, which isn't its default, and the search's trials take a coarser mesh. The other cells' meshes are about as dense. The other methods are such single points on r²SCAN's lowest structures, scaled to their own volume of TiSi2: PBEsol (390 eV, lengths × 0.996) and RPBE (390 eV, lengths × 1.0114). Neighbours are an element's atoms up to 1.25 times as far as its nearest. A segregation energy is a form's energy less that of the guest's lowest form in the perfect crystal, so a negative one means that the interface binds it. Whether the guest would dissolve or precipitate isn't tested.", "known_errors": "In our tests on 6 cases at interfaces, twice the area moved the lowest segregation energy by 0.04 eV on average (8% of the mean size, and at most 0.11 eV), and the change in the work of separation by 0.07 eV on average (8% of the mean size, and at most 0.18 eV). Harder searches on other potentials found a form over 0.05 eV lower, in the bulk or at the interface, in none of 20 random cases, and on the faces in 4 of 20. None of those tests had a compound wire or SiO2. ", "lab_check": "Too few measurements could be compared to pass or fail our segregation energies at interfaces. Against the only one, a loosely measured enthalpy at Al's interface with Al₂O₃, r²SCAN bound the guest too weakly, by 57% of the measured size.", "clean_interface": {"method": "r²SCAN", "surface_cells_of_wire_and_partner": [1, 3], "angle_between_their_shortest_lattice_vectors_deg": 29.9, "wire_strain_percent": 0, "partner_principal_strains_percent": [2.0, 1.4], "wire_thickness_A": 14.9, "partner_thickness_A": 8.4, "wire_atoms_in_a_full_layer": 12, "wire_atoms_added_at_the_interface": 0, "wires_outer_layers": [{"atoms": 12, "spacing_from_the_partners_first_layer_A": 1.99}], "pairs_across_the_interface": {"Si-Ru": {"shortest_A": 2.45, "within_3.08_A": {"pairs_per_nm2": 30.5, "mean_A": 2.51}}, "Ti-Ru": {"shortest_A": 2.61, "within_3.67_A": {"pairs_per_nm2": 15.3, "mean_A": 2.63}}}, "work_of_separation_J_m2": 4.92, "work_of_parting_one_layer_within_the_wire_J_m2": 3.43, "found_by": "learned potentials' searches over translations and the number of the wire's formula units, with the lowest forms relaxed in r²SCAN. The orientation and termination were chosen, and the interface was kept sharp."}, "in_the_perfect_crystal": [{"form": "off its site, with one Si site left empty 1.7 Å away", "r²SCAN": {"site_without_the_guest": {"neighbours": "5 Si at a mean 2.66 Å and 5 Ti at a mean 2.67 Å", "Voronoi_volume_A3": 13.9}, "guest_off_that_site_A": 1.73, "guest_to_neighbours_A": {"Si": [1.92, 1.92, 1.93], "Ti": [2.47, 2.55, 2.57, 2.61]}, "guest_Voronoi_volume_A3": 11.7, "largest_move_of_the_host_A": 0.23, "guest_Bader_charge_e": -2.54}}], "at_the_interface": [{"form": "in place of Si, 1.0 Å from the plane", "such_places_per_nm2": 5.09, "r²SCAN": {"site_without_the_guest": {"neighbours": "3 Ru at a mean 2.51 Å, 4 Ti at a mean 2.72 Å and 5 Si at a mean 2.82 Å", "Voronoi_volume_A3": 13.6}, "guest_off_that_site_A": 1.11, "guest_to_neighbours_A": {"Si": [1.91], "Ti": [2.05, 2.16, 2.36], "Ru": [2.09]}, "guest_Voronoi_volume_A3": 12.0, "largest_move_of_the_host_A": 0.32, "guest_Bader_charge_e": -1.77, "segregation_energy_eV": -0.54}}, {"form": "off its site, 2.1 Å from the plane, with one Si site left empty 1.7 Å away", "such_places_per_nm2": 5.09, "r²SCAN": {"site_without_the_guest": {"neighbours": "5 Ti at a mean 2.66 Å and 5 Si at a mean 2.68 Å", "Voronoi_volume_A3": 14.1}, "guest_off_that_site_A": 1.68, "guest_to_neighbours_A": {"Si": [1.89, 1.89, 2.03], "Ti": [2.32, 2.44, 2.51, 2.72]}, "guest_Voronoi_volume_A3": 11.4, "largest_move_of_the_host_A": 0.22, "guest_Bader_charge_e": -2.53, "segregation_energy_eV": -0.4}}, {"form": "in place of Si, 3.2 Å from the plane (the roomiest site)", "such_places_per_nm2": 5.09, "r²SCAN": {"site_without_the_guest": {"neighbours": "5 Si at a mean 2.69 Å and 5 Ti at a mean 2.66 Å", "Voronoi_volume_A3": 14.1}, "guest_off_that_site_A": 0.49, "guest_to_neighbours_A": {"Si": [2.05, 2.54], "Ti": [2.19, 2.25, 2.55, 2.56]}, "guest_Voronoi_volume_A3": 12.5, "largest_move_of_the_host_A": 0.46, "guest_Bader_charge_e": -1.62, "segregation_energy_eV": -0.38}}, {"form": "in place of Si, 0.9 Å from the plane (the tightest site)", "such_places_per_nm2": 5.09, "r²SCAN": {"site_without_the_guest": {"neighbours": "3 Ru at a mean 2.51 Å, 4 Ti at a mean 2.72 Å and 5 Si at a mean 2.82 Å", "Voronoi_volume_A3": 13.6}, "guest_off_that_site_A": 0.56, "guest_to_neighbours_A": {"Ru": [2.12, 2.13, 2.3], "Si": [2.25], "Ti": [2.29, 2.49, 2.52]}, "guest_Voronoi_volume_A3": 11.9, "largest_move_of_the_host_A": 0.36, "guest_Bader_charge_e": -1.17, "segregation_energy_eV": -0.19}}], "lowest_form": {"segregation_energy_eV": {"r²SCAN": -0.54, "PBEsol": -0.6, "RPBE": -0.58}, "agreement": "The methods agree on the sign. In r²SCAN, PBEsol and RPBE the interface binds the guest. They span 0.06 eV, or 10% of the largest."}, "cohesion": {"method": "The cell is parted between its two materials by 13 Å of vacuum, with a dipole correction, and relaxed. The change in the work of separation is the guest's energy on the faces less that in its lowest form at the interface (Rice and Wang's measure), so a positive one strengthens it and a negative one embrittles it. This is ideal brittle parting, with no plasticity, and it matters only as far as the guest gathers there. r²SCAN relaxed 6 of the potential's forms on the faces. The two materials stay joined at the cell's second interface.", "lab_check": "This sort missed its lab check, of the sign of a guest's effect on adhesion. With the guest in the lowest form that counted on either face, r²SCAN (in some cases r²SCAN+rVV10) had the right sign in 12 of 13 cases where it lowers a measured adhesion, and in 6 of 11 where it raises one (3 of 11 before we found values on oxides' faces unsound, and stopped counting them). With the guest kept on the wire's face those were 9 of 13 and 9 of 11. Most of the measurements are loose, and a bare face can be far more reactive than a real one.", "doubts": ["Some of these results are doubtful; see the notes after them."], "with_the_guest_on_the_face_of_the_wire": {"form": "in place of Si, 0.4 Å beyond the outermost plane of the face of TiSi2", "r²SCAN": {"site_without_the_guest": {"neighbours": "4 Si at a mean 2.68 Å and 4 Ti at a mean 2.71 Å"}, "guest_off_that_site_A": 1.21, "guest_to_neighbours_A": {"Si": [1.85], "Ti": [1.98, 2.14, 2.26]}, "largest_move_of_the_host_A": 1.98, "guest_Bader_charge_e": -1.96, "change_in_work_function_eV": 0.42, "segregation_energy_eV": -2.31}, "change_in_work_of_separation_eV_per_guest": {"r²SCAN": -1.77, "PBEsol": -1.52, "RPBE": -1.69}}, "with_the_guest_on_the_face_of_the_other_material": {"form": "1.0 Å beyond the outermost plane of the face of Ru, with one Si site left empty on the other face", "r²SCAN": {"site_without_the_guest": {"neighbours": "4 Si at a mean 2.68 Å and 4 Ti at a mean 2.71 Å"}, "guest_to_neighbours_A": {"Ru": [1.92, 1.92, 1.92]}, "largest_move_of_the_host_A": 0.3, "guest_Bader_charge_e": -0.69, "change_in_work_function_eV": 0.2}}, "notes_on_the_results": {"doubts": ["A form that counts on the faces moves three or more of the host's atoms by over 0.6 Å in this narrow cell, so its energy may depend on the coverage. ", "The clean TiSi2 parts more easily within itself, so this isn't where the joint would break, and its own atoms may also gain by staying on the other face."]}}, "structure": {"about": "The lowest form at the interface, relaxed in r²SCAN, in Å, from the guest outwards. The interface is normal to z.", "cell": [[9.515, 0.0, 0.0], [4.715, 8.265, 0.0], [-1.969, -2.081, 23.231]], "atoms": "C 0.00 0.00 0.00; Si 0.27 1.88 0.12; Ti 0.21 0.27 -2.02; Ru -0.57 0.12 2.01; Ti -2.15 0.27 -0.08; Ti 2.35 0.21 -0.04; Ru 1.69 -1.24 2.05; Ru 1.72 1.58 2.09; Si -2.09 -2.51 0.11; Si -2.21 -1.15 -2.18; Si 0.27 -2.48 -2.22; Ru -0.66 -2.59 2.09; Si -2.15 1.71 -2.16; Si 2.56 -1.14 -2.15; Si 2.58 -2.53 0.13; Ru -0.70 2.96 2.02; Si 0.17 3.03 -2.15; Si 2.62 1.69 -2.12; Ru -3.04 -1.20 1.95; Si -2.25 3.07 0.12; Ti 0.20 -3.82 -0.05; Ru -3.06 1.55 2.02; Si 2.54 3.07 0.11; Ru 0.11 -1.19 4.17; Ru 0.09 1.55 4.16; Si -1.01 0.94 -4.27; Si 1.43 -0.38 -4.28; Ru 4.05 0.17 2.07; Ru -2.26 0.18 4.13; Ti -0.97 -1.78 -4.30; Si -4.64 -1.05 0.10; Ru 1.70 -3.94 2.08; Ru 2.49 0.17 4.17; Ti -2.12 -3.84 -2.11; Ti 1.40 2.35 -4.27; Ti 2.62 -3.85 -2.11; Si 4.92 1.55 0.12; Ru -2.26 -2.58 4.17; Ru 4.09 2.93 1.99; Ti 4.97 0.29 -2.13; Ru -3.05 -3.96 2.09; Si -3.32 -0.37 -4.28; Ru 2.51 -2.56 4.17; Si 1.40 -3.19 -4.28; Si -4.49 -2.40 -2.16; Ru -2.29 2.93 4.18; Ru 2.49 2.94 4.18; Ru 0.13 -3.96 4.17; Si 3.74 0.94 -4.27; Si -0.96 3.76 -4.28; Ti -4.54 -3.78 -0.08; Ti 3.79 -1.78 -4.28; Si 4.93 2.98 -2.14; Ru -0.70 0.18 6.26; Si -3.36 -3.19 -4.28; Ru -5.40 -2.58 2.05; Ru -4.63 -1.19 4.17; Si -0.93 -0.39 -6.42; Ru 1.70 -1.20 6.24; Ru 4.86 1.54 4.16; Si 1.38 0.95 -6.41; Ru 1.68 1.56 6.23; Ru -0.67 -2.57 6.24; Ti 1.43 -1.78 -6.41; Si 3.81 3.75 -4.27; Ti -0.97 2.35 -6.41; Ru -0.70 2.93 6.24; Ru -3.05 -1.19 6.23; Ru -3.07 1.55 6.24; Si -0.97 -3.19 -6.41; Si -3.37 0.95 -6.41; Ru -4.63 -3.95 4.16; Ti -3.33 -1.79 -6.41; Ru 4.06 0.18 6.26; Si 3.83 -0.39 -6.41; Si 1.43 3.74 -6.41; Ru 1.71 -3.96 6.26; Ti 3.78 2.34 -6.41; Ti 6.15 2.35 -4.28; Ru 4.07 2.93 6.24; Ru -3.06 -3.96 6.27; Ru 0.11 -1.18 8.38; Ru 0.08 1.55 8.33; Si 0.20 -1.11 -8.55; Ru -5.43 -2.57 6.24; Si 0.27 1.68 -8.54; Ru -2.27 0.19 8.42; Ru 2.49 0.19 8.42; Ti -2.14 0.28 -8.54; Ti 2.61 0.28 -8.53; Ru -2.27 -2.58 8.33; Ru 2.48 -2.58 8.33; Si -2.09 -2.45 -8.54; Si -5.73 -3.18 -6.41; Ru -2.29 2.95 8.38; Ru 2.47 2.95 8.38; Si 2.67 -2.45 -8.54; Ru 0.13 -3.94 8.42; Si -2.20 3.02 -8.55; Si 2.56 3.02 -8.55; Ti 0.21 4.42 -8.53; Ru -4.65 -1.18 8.38; Si 6.19 3.74 -6.42; Si -4.56 -1.11 -8.55; Ru 4.84 1.55 8.33; Si 5.03 1.68 -8.54; Ru -4.63 -3.94 8.42; Ti -0.59 0.19 10.48; Si 1.79 -1.21 10.31; Si 1.74 1.63 10.31; Si -0.62 -2.51 10.31; Ti 0.24 0.29 -10.70; Si -0.61 2.92 10.31; Si -2.96 -1.21 10.31; Ti 4.97 4.41 -8.54; Si -3.02 1.63 10.31; Si -2.18 -1.10 -10.66; Si 0.30 -2.46 -10.67; Si -2.10 1.67 -10.67; Si 2.57 -1.10 -10.66; Si 0.17 3.03 -10.66; Si 2.66 1.67 -10.67; Ti 4.17 0.19 10.48; Ti 1.81 -3.94 10.48; Si 4.15 2.92 10.31; Ti -2.95 -3.94 10.48; Ti 5.00 0.29 -10.70; Si -4.45 -2.47 -10.67; Ti 2.60 4.42 -10.70; Si -5.38 -2.51 10.31; Si 4.93 3.03 -10.66; Ti 7.35 4.42 -10.70"}, "run_times": ["relaxations with the learned potential PET-MAD, which propose the guest's sites, 3 runs (96 to 132 atoms): 95 to 248 s each on 16 vCPUs (AMD EPYC, Intel Xeon).", "r²SCAN relaxation, 27 runs (96 to 132 atoms): 79 to 6,140 s each on 8 vCPUs (AMD EPYC, AMD EPYC 9755, Intel Xeon).", "r²SCAN single point, with a search for lower electronic states, in the DFT code, 2 runs (96 atoms): 330 s each on 8 vCPUs (AMD EPYC).", "PBEsol stresses of the perfect crystal, for its lattice, in the DFT code (6 atoms): 76 s on 16 vCPUs (AMD EPYC).", "PBEsol single point, with a search for lower electronic states, in the DFT code, 2 runs (96 atoms): 151 to 232 s each on 8 vCPUs (AMD EPYC).", "RPBE stresses of the perfect crystal, for its lattice, in the DFT code (6 atoms): 59 s on 16 vCPUs (AMD EPYC).", "RPBE single point, with a search for lower electronic states, in the DFT code, 2 runs (96 atoms): 175 to 262 s each on 8 vCPUs (AMD EPYC, Intel Xeon).", "r²SCAN single point, with a search for lower electronic states, in the DFT code, 5 runs (132 atoms): 603 to 1,709 s each on 16 vCPUs (AMD EPYC, Intel Xeon).", "PBEsol single point, with a search for lower electronic states, in the DFT code (132 atoms): 330 s on 16 vCPUs (AMD EPYC).", "PBEsol single point, with a search for lower electronic states, in the DFT code, 2 runs (132 atoms): 19 to 26 s each on one H200.", "RPBE single point, with a search for lower electronic states, in the DFT code (132 atoms): 571 s on 16 vCPUs (Intel Xeon).", "RPBE single point, with a search for lower electronic states, in the DFT code, 2 runs (132 atoms): 17 to 23 s each on one H200.", "r²SCAN single point, with a search for lower electronic states, in the DFT code (132 atoms): 56 s on one H200.", "r²SCAN single point, with a search for lower electronic states, in the DFT code, 2 runs (132 atoms): 60 to 67 s each on one H100.", "PBEsol single point, with a search for lower electronic states, in the DFT code, 2 runs (132 atoms): 27 to 28 s each on one H100.", "RPBE single point, with a search for lower electronic states, in the DFT code, 2 runs (132 atoms): 24 to 25 s each on one H100."]}